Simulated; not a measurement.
{"formula": "CaYIn2", "space_group": "P4/mmm", "property": "orbital make-up of the electronic states", "method": {"name": "r²SCAN, with Löwdin's projections of the states", "program": "our DFT code", "known_error": "In our tests on 61 crystals, our DFT code and VASP agreed within 0.05 eV on a centre and 1 point on a share nine times in ten, but another choice of orbitals often changes a share by 10 to 60% of itself, and typically moves a centre by 0.1 eV, or by 0.3 for an early metal's d and 0.7 for a metal's p."}, "notes": ["Our DFT code projects the states on free atoms' orbitals, made orthogonal by Löwdin's method, and our own script averages over energy, so counts and shares are approximate.", "A shell's centre is the mean energy of the middle 80% of its filled states, over all its element's atoms, and its marks are the means around their 10% and 90% points. Its count includes its share of the bonds, so a formally empty shell has one too.", "Energies are from the Fermi level, and states are counted down to −17 eV. A shell may have gaps between its marks, so its centre is a mean and needn't be a level. Weight in a distant band can pull a mark far out, and the centre too.", "Densities of states are of both spins, and are converged to about 5%, except beside narrow peaks and in dips. Those at the Fermi level are averaged over about 0.1 eV, so beside a steep edge they take in its tail.", "The rest of the states lies in shells that aren't named, such as most elements' outer s, or in no orbital, as between the atoms. Most metals' empty p shells aren't projected on, so their neighbours' counts and shares take in part of that weight.", "The empty d shell of Ca is projected on for the shares, and not for the counts.", "The d shells of Ca and Y are wide enough to take in part of the neighbours' states, so their weight in the filled states and at the Fermi level can be too high.", "These states are calculated without spin–orbit coupling, which would split In 5p."], "structure": {"cell": {"a": 5.391, "c": 3.747}, "sites": [["Ca", "1a", 0, 0, 0], ["Y", "1c", 0.5, 0.5, 0], ["In", "2e", 0, 0.5, 0.5]], "relaxed_in": "r²SCAN", "starting_structure": "a calculated one from the Alexandria database"}, "values": {"filled_shells": {"Y 4d": {"electrons_per_atom": 2.1, "centre_eV": -1.99, "lower_mark_eV": -5.5, "upper_mark_eV": -0.3}, "In 5s": {"electrons_per_atom": 1.3, "centre_eV": -5.62, "lower_mark_eV": -7.1, "upper_mark_eV": -2.9}, "In 5p": {"electrons_per_atom": 2.5, "centre_eV": -1.91, "lower_mark_eV": -4.8, "upper_mark_eV": -0.5}}, "states_at_the_fermi_level_per_eV_per_atom": 0.49, "mean_states_per_eV_per_atom_in_ranges_from_the_fermi_level": {"−1.5 to 0 eV": 0.52, "−0.3 to 0 eV": 0.53, "0 to 0.3 eV": 0.44, "0 to 1.5 eV": 0.76}, "shares_at_the_fermi_level_percent": {"Y 4d": 39, "In 5p": 36, "Ca 3d": 16, "In 5s": 6, "the rest": 4}, "states_at_the_fermi_level_per_eV_per_atom_of_its_element": {"Ca 3d": 0.31, "Y 4d": 0.76, "In 5s": 0.058, "In 5p": 0.35}}, "ground_state": {"method": "r²SCAN", "program": "our DFT code", "energy_above_hull_meV_per_atom": 11, "magnetic_order": "none"}, "notes_on_the_results": {"notes": ["Within 1.5 eV of the Fermi level the density of states, per eV and atom and averaged over about 0.1 eV, is highest (1.43) at +1.45 eV. Within 1.5 eV of the Fermi level it is lowest (0.31) at −0.90 eV."]}, "run_times": {"this_property": ["Our DFT code, r²SCAN single point with density of states, 2 runs (4 atoms, 490 k-points, 2,592-point k-mesh for the density of states): 20 to 23 s each on 4 vCPUs (AMD EPYC).", "Of these, the runs added for the analysis of the shells (methods run: r²SCAN) used 92 vCPU-seconds.", "Of these, the runs added for the analysis of the Fermi level (methods run: r²SCAN) used 80 vCPU-seconds.", "A calculation may also rest on runs that weren't added for it."]}}